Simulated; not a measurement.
{"formula": "LiBa3TaO6", "space_group": "R-3c", "property": "relaxed structure and formation energy", "method": {"name": "r²SCAN", "program": "dft", "known_error": "On oxides and halides in our tests, it missed measured formation enthalpies by 0.07 eV per atom and volumes by 1% on average. Its competing phases and elements may have used any of our builds. Put on one zero, their energies agreed within 0.13 meV per atom in nine of ten, but about one magnetic run in fifty ended in another state."}, "notes": ["A learned potential took the relaxation's first steps, and DFT finished it. No distortion of lower symmetry was looked for, except any that an order of spins or orbitals brings, so the crystal may be unstable against one.", "The values with spin–orbit coupling rest on a further run, with no atom moved. All the others leave it out.", "The hull is built from a list of measured and predicted phases of these elements, in the same method. Most of those were relaxed by a learned potential and then loosely by DFT, which in a few left the potential's cell as it was.", "In our tests the cohesive energies of 22 transition metals missed by 0.4 eV per atom on average, and a compound carries its elements' errors in proportion.", "The formation energy is relative to bcc Li, bcc Ba, bcc Ta and O₂ molecules.", "Our list of phases has no other structure of this formula, so none was compared.", "In a wide-gap oxide of Ti, V, Nb, Ta, Mo or W, the gap in r²SCAN is typically 0 to 15% below the measured edge of absorption, by our tests."], "structure": {"cell": {"a": 10.331, "c": 11.512}, "sites": [["Li", "6a", 0, 0, 0.25], ["Ba", "18e", 0.3517, 0, 0.25], ["Ta", "6b", 0, 0, 0], ["O", "36f", 0.0204, 0.1661, 0.3973]], "relaxed_in": "r²SCAN", "before_relaxation": {"source": "a guess, made by putting other elements into another crystal's structure, and relaxing or resizing it with learned potentials", "space_group": "R-3c", "cell": {"a": 10.312, "c": 11.537}, "sites": [["Li", "6a", 0, 0, 0.25], ["Ba", "18e", 0.3508, 0, 0.25], ["Ta", "6b", 0, 0, 0], ["O", "36f", 0.0206, 0.1665, 0.3974]]}}, "values": {"formation_energy_eV_per_atom": -3.002, "energy_above_hull_meV_per_atom": 0, "cohesive_energy_eV_per_atom": 5.97, "band_gap_eV": 3.86, "gap_is_direct": true, "least_direct_gap_eV": 3.86, "density_g_per_cm3": 6.52, "volume_Å3_per_atom": 16.12, "magnetic_order": "none", "formation_energy_with_spin_orbit_eV_per_atom": -3.001, "band_gap_with_spin_orbit_eV": 3.85, "least_direct_gap_with_spin_orbit_eV": 3.85, "dimensions_of_bonding": 3, "is_polar": false, "nearest_neighbours_Å": {"Ta–O": 2.01, "Li–O": 2.35, "Ba–O": 2.65}, "neighbours": {"Li": "6 O at 2.35 Å [distorted LiO₆ trigonal prism]", "Ba": "8 O at 2.65 to 3.02 Å", "Ta": "6 O at 2.01 Å [TaO₆ octahedron]", "O": "1 Ta at 2.01 Å, 1 Li at 2.35 Å and 4 Ba at 2.65 to 3.02 Å"}, "shortest_distances_of_other_pairs_Å": {"Li–Ta": 2.88, "Ba–Ta": 3.49, "Li–Ba": 3.63, "Ba–Ba": 3.85}, "lowest_mixture_of_other_formulas": [{"formula": "LiBa4Ta3O12", "space_group": "P6_3mc", "share_of_atoms": 0.606, "formation_energy_eV_per_atom": -3.251, "structure_is_from": "the Materials Project"}, {"formula": "BaO", "space_group": "Fm-3m", "share_of_atoms": 0.303, "formation_energy_eV_per_atom": -2.759, "structure_is_from": "the Materials Project"}, {"formula": "Li2O", "space_group": "Fm-3m", "share_of_atoms": 0.091, "formation_energy_eV_per_atom": -1.982, "structure_is_from": "the Materials Project"}], "energy_above_that_mixture_meV_per_atom": -15}, "notes_on_the_results": {"notes": ["Through its 6 O, Li shares faces with 2 Ta, edges with 9 Ba, and corners with 6 Ba. Through its 8 O, Ba shares faces with 4 Ba and 2 Ta, edges with 3 Li and 4 Ba, and corners with 2 Li, 4 Ba and 2 Ta. Through its 6 O, Ta shares faces with 2 Li and 6 Ba, and corners with 6 Ba.", "The relaxed crystal is itself among the listed phases, one built by analogy with a form of NaBa₃TaO₆.", "No moments survive from a start with parallel spins.", "The band gap is direct, at the zone-boundary point k = (0.5, 0.5, 0). The valence bands are as high at a point near k = (0, 0.27, 0.9), to within 0.01 eV. Here k is in the reciprocal axes of the conventional cell."]}, "run_times": {"relaxation_and_ground_state": ["The learned potential PET-MAD, first guess at the structure, which DFT may not use (22 atoms): 11 s on 4 vCPUs (Intel Xeon).", "r²SCAN single point, 3 runs (22 atoms): from 9 s (3×3×3 k-mesh) to 26 s (32 k-points, spin-polarised) on 4 vCPUs (Intel Xeon), summing to 55 s.", "r²SCAN relaxation (22 atoms, 32 k-points, 5 steps): 6 s on 16 vCPUs (AMD EPYC).", "r²SCAN single point with band energies, 3 runs (22 atoms, 32 k-points): from 6 s (bands at 26 k-points) to 19 s (bands at 43 k-points) on 16 vCPUs, summing to 36 s.", "r²SCAN+SOC single point with band energies (22 atoms, 3×3×3 k-mesh, bands at 11 k-points): 9 s on 16 vCPUs (AMD EPYC).", "Together these used 18 vCPU-minutes."]}}